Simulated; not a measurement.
{"formula": "CaC2", "space_group": "I4/mmm", "property": "dielectric response", "method": {"name": "r²SCAN perturbation theory, at 0 K", "program": "dft", "known_error": "In our tests against measurements, in r²SCAN, electronic permittivities of main-group and closed-shell compounds were typically 4% too high (65 crystals), and static ones under 20 were 4% off (85, mostly measured at room temperature)."}, "notes": ["The indices and the reflectance, at normal incidence, hold well below the gap and above the vibrations, and the polarisability is by Clausius and Mossotti's relation. A single permittivity is a mean over directions, and the single index and the reflectance follow from the mean electronic permittivity. The principal indices are listed lowest first, and the birefringence is their spread.", "Tensors have x along a and y in the plane of a and b, and a Born tensor is that of the atom at its site's listed position, with a row for each direction of the field.", "The listed frequencies are harmonic, at Γ and transverse, with each degenerate set given once. Stability away from Γ wasn't calculated.", "The remaining notes are on the crystal's structure and ground state.", "The gap in r²SCAN is typically 20 to 30% too narrow, by our tests."], "values": {"static_permittivity": 9.31, "electronic_permittivity": 3.73, "ionic_permittivity": 5.58, "refractive_index": 1.93, "principal_refractive_indices": [1.843, 1.843, 2.095], "birefringence": 0.252, "reflectance_below_the_gap": 0.101, "electronic_polarisability_Å3_per_formula_unit": 5.43, "static_permittivity_tensor": [[10.3, 0, 0], [0, 10.3, 0], [0, 0, 7.4]], "electronic_permittivity_tensor": [[3.4, 0, 0], [0, 3.4, 0], [0, 0, 4.39]], "born_charges_e": [{"site": "Ca", "mean": 2.23, "tensor": [[2.32, 0, 0], [0, 2.32, 0], [0, 0, 2.05]]}, {"site": "C", "mean": -1.12, "tensor": [[-1.16, 0, 0], [0, -1.16, 0], [0, 0, -1.02]]}], "infrared_active_frequencies_cm-1": [232, 309], "permittivity_that_each_adds": [4.58, 1.0], "other_optical_frequencies_cm-1": [314, 1910], "highest_polar_longitudinal_frequency_cm-1": 404}, "measured": ["The measured highest Raman-active phonon that isn't an LO mode is 1864 cm⁻¹, at room temperature, by Raman scattering, on a powder (Konar, thesis, 2012).", "A measured frequency includes anharmonicity, which a harmonic one leaves out, and a mode that the measurement doesn't see can lie higher.", "Measured: highest zone-centre phonon 1860 cm⁻¹ (powder).", "Measured: highest zone-centre phonon 1858 cm⁻¹ (Raman).", "Measured: refractive index 1.75.", "Measured: refractive index 1.75 (tetragonal, at 589 nm, 298 K).", "Measured: size of the birefringence 0.05 (at 589 nm)."], "structure": {"cell": {"a": 3.866, "c": 6.393}, "sites": [["Ca", "2a", 0, 0, 0], ["C", "4e", 0, 0, 0.4021]], "relaxed_in": "r²SCAN", "starting_structure": "a calculated one from the Materials Project"}, "ground_state": {"method": "r²SCAN", "program": "dft", "energy_above_hull_meV_per_atom": 94, "magnetic_order": "none"}, "notes_on_the_results": {"notes": ["Of the 5.58 that the ions add to the mean permittivity, 4.58 comes from the vibration at 232 cm⁻¹ (kinetic energy 63% C and 37% Ca) and 1.00 from that at 309 cm⁻¹ (63% C and 37% Ca). The polar vibrations' mean frequency, weighted by what each adds and taken over inverse squares, is 242 cm⁻¹.", "The lowest optical vibration's kinetic energy is 63% C and 37% Ca, and the highest one's 100% C.", "The structure's symmetry forbids piezoelectricity."]}, "run_times": {"this_property": ["r²SCAN DFPT Γ-point phonons, permittivity and Born charges with their ground state (3 atoms, 7×7×7 k-mesh, further k-points of its own for the field's response): 14 s on 4 vCPUs (AMD EPYC)."]}}